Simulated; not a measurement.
{"film": "TiSi", "face": "TiSi(210)", "precursor": "Ti(C6H6)2", "co_reactants": ["SiH3CH3"], "abbreviations": {"C6H6": "benzene, C6H6"}, "about": "A calculated cycle of thermal atomic layer deposition (ALD), in growth on one face of the film itself, so it says nothing of nucleation on another material. Its values are calculated, and use a measurement only where they say so. The precursor and the process may never have been tried, and volatility wasn't calculated. * marks an adsorbed species, (g) a gas and (s) a solid. Formulas show which atoms are joined, and no multiple bonds.", "caveat": "In rev-vdW-DF2's tests of this slab with Cl, CO and an adatom, a finer k-mesh than the energies' moved an energy of adsorption by up to 0.005 eV (0.3%), a wider cell (where the site was the same) by 0.006 eV (0.4%), and more held layers by 0.03 eV (1.6%), where the percentages are of those energies' mean size.", "series": ["Thermal ALD on TiSi(210) with SiH3CH3, in which the metal's precursor changes", "Thermal ALD on TiSi(210) from Ti(C6H6)2, in which the co-reactant changes", "Thermal ALD from Ti(C6H6)2 and SiH3CH3, in which the film or its face changes"], "conditions": "Ti(C6H6)2 at 10 Pa for 2 s, then SiH3CH3 at 100 Pa for 10 s, each followed by 5 s in vacuum.", "method": {"slab": "The slab was cut from the crystal at rev-vdW-DF2's lattice (a = 6.520, b = 3.632, c = 4.994 Å), and is 8.2 Å thick, with its lowest 56% of atoms held and Si outermost. In rev-vdW-DF2 it had the lowest surface energy of 38 endings of 9 low-index faces that aren't polar, each in its smallest cell, at chemical potentials midway between those of the film's equilibria with its two neighbouring solids.", "dft": "Plane-wave PAW DFT in our DFT code. Each adsorbed fragment and each step was calculated alone on a slab about 11 to 14 Å wide. Learned potentials proposed poses and paths, and rev-vdW-DF2 gave the structures and the adsorbates' harmonic vibrations. r²SCAN+rVV10, optB88-vdW and RPBE are single points on those. optB88-vdW is close kin to rev-vdW-DF2, so their agreement shows little. RPBE has no dispersion, and can leave a molecule unbound on those structures, which acts as a false barrier to its landing, so its kinetics means little for bulky precursors.", "network": "The steps were listed by rule: the loss of each ligand, the scissions of small fragments, chosen transfers of H and of ligands, and the ways to volatile products. A step outside that list may be faster. A metal complex or silane that any of our cycles doses is taken only in the pose in which it lands, even where a step makes it on the face. Some have a form that is lower by 0.2 to about 2 eV, so such a step can be far too slow. A larger ligand breaks down only by the one or two routes that a rough search with the learned potential PET-MAD found easiest, and takes H in one order. That choice matters: for one Ru precursor, adding other cycles' carbon fragments cut the growth 7 to 600 times, and the precursor's own deposition thousands of times.", "rates": "Harmonic transition-state theory, on the adsorbates' own modes less a saddle's lowest, with those under 50 cm⁻¹ raised to that, and ideal gases with their full entropy. There's no tunnelling, and equivalent paths count once. Diffusion and a molecule's landing in its adsorbed state are assumed to have no barrier. An atom joins or leaves a solid, with no barrier, as a bare adatom. On a flat face a lone one usually lies well above the solid, so the last ligand may leave more easily at a real step or island. A metal atom can also do so with one of the face's O, as at a kink, and in a further run with one halogen. Either can give etching, which may or may not be real. Where DFT's layers of a compound film's own elements, or of Al or Zn, gather into islands, atoms also pass straight between those and the solids, which can speed etching as well as growth, though a step's values are a lone adatom's. Other atoms first have to leave theirs.", "simulation": "Our own mean-field rate equations, with 15 sites a nm² and nothing fitted to measurements, ran from the clean face for up to 100 cycles. Residues can go on building up for thousands, so even a growth that isn't marked as still changing may later fall, or stop. By-products never return, one with a metal, Si or B but no C or H leaves no faster than its vapour pressure in that functional allows (where it isn't also a reactant, and the calculated solids and 100 Pa of O2 can make it up; RPBE's is often many powers of ten above the others', and can give false etching), and the face keeps its structure. In a cycle, residues stay on top and block the face, and a solid that their chemical potentials favour is only noted. The precursor was also run by itself, on the steps that all its cycles on this face share, and once more with its metal's carbides, nitrides, oxides and phosphides free to grow and one atomic layer of the film within reach. Any carbon of its own can also become graphite, with no barrier, in a third such run, and in no other. In those three its own O, and its N except on a nitride, are crowded as its other fragments are. No other solid has a surface of its own, so the model can miss the growth of an oxide that ends a real window. The cycles ended sooner only where they repeated exactly, or were very slow to integrate. Any others are marked as still changing if their deposit varied by over 5% plus 0.005 atoms a nm² in the last 30, unless they swing. A swing's mean can depend on the time steps. The metal and each calculated compound of the film's two elements can grow, with no barrier to nucleation or to mixing, though a bare metal atom reaches a compound only through its pure solid, and one atomic layer of the earlier film can react in each cycle, or in the whole of a reactant's run by itself. Many windows rest on that depth. Si or B that nothing takes up stays adsorbed, so its dose limits itself by assumption. Bare foreign adatoms that are under 1e-20 a site name no solid, unless the face also holds islands of them, or bare carbon chains.", "crowding": "A fragment's binding weakens as in DFT's layers of it, or of one with the same two or more atoms other than H, and steeply beyond the densest, which a small cell can make too sharp for a large ligand. Any other, and NH3, is raised by the layer's spreading pressure times its van der Waals footprint, and if it's volatile by at most its binding. Any attraction in DFT's layers is left out, unless single atoms gather into islands. A gas with a calculated vapour pressure counts as volatile above 1e-4 Pa, a sharp switch that can itself start or stop the growth. Only this cycle's own layers lend their curves, so another cycle on this face may crowd the same fragment differently. A molecule that may lie on top of the layer takes almost no room, so one that evaporates slowly can pile up past a layer. A metal complex's saddle is raised as its reactants are, and any other by the mean of its two sides. There are no hydrogen bonds between unlike species, so NH3 and H2O are hindered too much. In 5678 of our rev-vdW-DF2 calculations of a fragment or a saddle in a layer of another, made after this rule was chosen, the mean rise was 0.52 eV, and 0.80 eV by this rule, whose mean error was 0.50 eV (77% of the rises' mean size). 40% of those layers were of O, CO, Cl or F, and 75% on pure metals. A full layer can jam, since a step's products need their whole size in it, which can give a false lack of growth. Growth can be very sensitive to those sizes: making one residue 7% smaller cut one cycle's a hundredfold, and giving fragments that differ only in H their own sizes, in place of one, moved some onsets by over 200 K, in several functionals alike. The model also assumes that H crowds only H, that bare metal atoms crowd only each other, that a co-reactant's own O, N, halogen, Si, B, Al or Zn species crowd only each other (but for O beside a halide or oxide precursor), and that all the rest crowd each other. In DFT's layers those groups do crowd each other. The assumption stands in for a real layer's defects and for reactions on top of it, so the groups' amounts can add up to more than a real face holds. One further run has a single group. Where a layer was calculated in two cells, and its lone fragment binds more strongly in the wider one than in the narrower, that gain is left out, as is any smaller repulsion."}, "checks_against_measurements": ["This model missed our pass mark against published processes (70% of each outcome right, and temperatures within 50 K, better than guessing their median and 75% in order). So did an earlier version, whose cases guided its changes. It ran at its own doses, on flat faces, and is fitted to no case, but wasn't built blind to any. Growth counted, self-limited or not, at any temperature that the paper tried, unless one foreign solid stayed favoured. The figures are rev-vdW-DF2's. Its new cases are too few for a pass. Of 6 processes that grew the metal, it grew it in 3, but all of those are just old cases with one more dose. In 6 that grew an oxide or a nitride, it grew no metal, but nothing else either. For 7 precursors, its temperatures of decomposition were a mean 219 K from the published ones (42% of the absolute temperature; +162 K with its sign), or 120 K (23%; +40 K) if their carbon can become graphite, against 85 K for guessing their median. Many of the published ones are only upper bounds, and one is disputed. On the old cases, which are no test of the changes, it grew the metal in 19 of the 24 that did (RPBE in 4, and rev-vdW-DF2 in 2 if every adsorbate crowds every other), and wrongly in 3 of the 11 that didn't. It was off by 78 K (16%; +58 K) in 18 lowest reported temperatures of growth, against 47 K for guessing, and by 267 K (50%; +255 K) in 8 of decomposition, or 126 K (24%; +37 K) with graphite, against 86 K. Temperatures outside 50 to 650 °C count as those ends, and without graphite 9 of the 15 precursors didn't decompose below 650 °C. Most of the processes that grew the metal burn the ligands of Ru, Rh or Ir, and none confirms the model's growth from a chloride, or of a silicide or an aluminide.", "The model also missed our pass mark on published processes for Co, Cu, Ni, Pt, W and four nitrides, with no silicide or aluminide among them. They were listed beforehand, but the model was then changed after runs on closely related cycles, and a few weren't calculated. In rev-vdW-DF2 it grew the metal in 13 of 15 that did (7 if every adsorbate crowds every other, and 4 in RPBE), though two of those were only a Cu precursor's own decomposition. The count stayed at 13 until more of nitrogen's steps were added, which made it 14, but that came after these results had been seen, so the gain is no test. It grew the metal in just 2 of 12 more that had been set aside as poorer tests. It grew a conducting nitride in 2 of 10 that did, and only from 450 °C. Of 28 that gave an oxide, another nitride or nothing, it wrongly grew the conductor in 11 (4 with that crowding), and nothing in 14. With O₂ or O₃ as the only co-reactant, all 12 processes of Co, Cu, Ni and W really gave oxides, but it gave the metal in 7. It was off by a mean 122 K (23% of the absolute temperature; +89 K with its sign) in 11 lowest reported temperatures of growth, most of all on the nitrides, against 79 K for guessing their median. In 11 temperatures of decomposition, many only bounds and none on Cu or Ni, it was off by 264 K (51%; +264 K), or 135 K (26%; +84 K) with graphite, against 66 K. Those figures count as 650 °C the 2 that didn't grow below that, and the 7 that didn't decompose (1 with graphite).", "Against the tabulated enthalpies of 26 whole reactions of 12 precursors (halides, carbonyls and RuO₄), for each molecule of precursor, the mean absolute error was 1.57 eV (47% of the mean size) in rev-vdW-DF2, 1.59 (47%) in r²SCAN+rVV10, 1.94 (57%) in optB88-vdW and 1.76 (52%) in RPBE. Every one was too far uphill in every method, so the methods' spread doesn't show this error. VASP repeated three of them in all but RPBE, and was a further 0.05 to 0.36 eV uphill (2% to 13% of the error). In rev-vdW-DF2, 93 differences between them of over 0.3 eV (5.1 on average) were 15% off, and 95% had the right sign. So rev-vdW-DF2 missed our pass mark (0.5 eV and 15%). For 3 that burn two precursors' ligands, the mean absolute error was 5.53 eV (8.9% of the mean size) in rev-vdW-DF2, 4.46 (7.1%) in r²SCAN+rVV10, 5.67 (9.1%) in optB88-vdW and 4.88 (7.8%) in RPBE. So rev-vdW-DF2 missed our pass mark (the same).", "Against 15 barriers of small molecules on Ru, Rh, Ir and NiAl, derived from measurements (three are those of functionals that match molecular beams, one of them RPBE), the mean absolute error was 0.41 eV (46% of the mean size) in rev-vdW-DF2, 0.50 (55%) in r²SCAN+rVV10, 0.35 (39%) in optB88-vdW and 0.16 (18%) in RPBE. On average rev-vdW-DF2 put the 7 from the gas 0.56 eV (77%) too low, the 5 splittings on the surface 0.29 eV (31%) too low and the 3 recombinations 0.28 eV (22%) too high. In rev-vdW-DF2, 29 differences between them of over 0.2 eV (0.87 on average) were 58% off, and 86% had the right sign. So rev-vdW-DF2 missed our pass mark (0.2 eV and 25%, with differences under 50% off and 85% right in sign). RPBE met it. Trends between faces are barely tested. No measured case had a halogen, a precursor or a large ligand, or was on Mo or a silicide.", "Against 9 binding energies of H, O and small molecules on Ru, Rh and Ir, derived from measurements, the mean absolute error was 0.33 eV (29% of the mean size) in rev-vdW-DF2, 0.49 (43%) in r²SCAN+rVV10, 0.33 (29%) in optB88-vdW and 0.29 (25%) in RPBE. In rev-vdW-DF2, all of them were too strong. RPBE's error is mostly that of NH₃ and two alkanes, which it binds too weakly or not at all. In rev-vdW-DF2, 7 differences between them of over 0.2 eV (0.61 on average) were 25% off, and 100% had the right sign. So rev-vdW-DF2 missed our pass mark (0.2 eV and 25%, with differences under 50% off and 85% right in sign). Trends between faces are barely tested. No measured case had a halogen, a precursor or a large ligand, or was on Mo or a compound."], "this_network": {"fragments": 61, "steps": {"with a saddle": 75, "with no saddle on their lowest proposed path": 1, "with an estimated top": 1}, "layers": 11}, "how_steps_are_given": "Each functional's list is the reaction energy and the barrier (electronic, in eV), and log10 of the rate constant per second at 200, 300 and 400 °C. All are for the bare face, and count from reactants that lie apart, so crowding changes them. A rate is the constant times each reactant's coverage, and a landing's is for one site at its dose's pressure. The bonds and the prefactor are rev-vdW-DF2's, and the prefactor goes with the electronic barrier at 300 °C. The lists of fastest steps rank only scissions, chosen transfers and desorption, and not additions or most other reverse steps, which may be faster.", "cycle": {"simulation": "rev-vdW-DF2's at 400 °C", "outcome": "no growth of TiSi, with solid C favoured", "route": "A closed route for one unit of film, which doesn't run at any useful rate. It's pieced together from the commonest steps in any of that simulation's cycles, with a preference for taking up a co-reactant and for ordinary by-products. It builds more of a large ligand than it takes up, by running that ligand's breakdown backwards. That is unlikely to be real, as the listed steps can make few other large molecules.", "net": {"reaction": "Ti(C6H6)2(g) + SiH3CH3(g) → TiSi(s) + 19/9 C6H6(g) + 2 H2(g) + 1/3 CH4(g)", "electronic energy, and free energy at 200, 300 and 400 °C with each gas at 1 bar, in eV": {"rev-vdW-DF2": [-1.18, -2.59, -2.86, -3.13], "r²SCAN+rVV10": [-1.06, -2.47, -2.74, -3.01], "optB88-vdW": [-1.09, -2.51, -2.78, -3.05], "RPBE": [-1.48, -2.9, -3.16, -3.43]}, "agreement": "The functionals agree on the sign at 300 °C, where they differ by up to 0.42 eV, or 15% of its mean size.", "by_other_methods": {"about": "Enthalpy at 298 K, partly from measurement. The gases and the solid's free atoms are in each method, in Gaussians, with rev-vdW-DF2's vibrations. The atoms condense by their elements' measured enthalpies of sublimation (CRC Handbook, 2000), and a compound forms from its elements in rev-vdW-DF2. It has no spin–orbit coupling, whose lowering of a heavy atom would put deposition further downhill. No rate or simulation uses it. Against the tabulated enthalpies of 12 reductions of gaseous halides and oxides by H₂, the mean absolute error was 0.46 eV (20% of the mean size) in ωB97M-V, 0.55 (23%) in ωB97M(2) and 0.35 (15%) in CCSD(T). So ωB97M-V missed our pass mark (0.5 eV and 15%). On the 26 reactions by which the slabs' methods were checked, the mean absolute error was 0.72 eV (21% of the mean size) in ωB97M-V, 0.85 (25%) in ωB97M(2) and 0.32 (9.4%) in CCSD(T). On the 3 that burn ligands, the mean absolute error was 1.68 eV (2.7% of the mean size) in ωB97M-V, 1.68 (2.7%) in ωB97M(2) and 0.32 (2.1%) in CCSD(T) (on the 1 that gave a value). No scored case had Rh or Ir.", "enthalpy_at_25_°C_eV": {"CCSD(T)": -1.2, "ωB97M-V": -2.06, "ωB97M(2)": -1.31}}}, "doses": [{"dose": "Ti(C6H6)2", "sum": "Ti(C6H6)2(g) → Ti(cyclo[CCHCHCHCHCH])* + CCHCHCHCC* + 2 H2(g)", "steps": [{"step": "Ti(C6H6)2(g) → Ti(C6H6)2*", "rev-vdW-DF2": [-1.03, 0.0, 3.8, 3.7, 3.7], "r²SCAN+rVV10": [-1.09, 0.0, 3.8, 3.7, 3.7], "optB88-vdW": [-1.11, 0.0, 3.8, 3.7, 3.7], "RPBE": [0.09, 0.09, -1.6, -1.2, -0.8]}, {"step": "Ti(C6H6)2* → Ti(cyclo[CCHCHCHCHCH])(C6H6)* + H*", "rev-vdW-DF2": [-0.67, 0.26, 10.1, 10.3, 10.4], "r²SCAN+rVV10": [-0.58, 0.38, 8.8, 9.3, 9.6], "optB88-vdW": [-0.49, 0.39, 8.6, 9.1, 9.4], "RPBE": [0.49, 1.09, 1.2, 3.0, 4.2], "bonds_at_the_saddle": "C–H 1.46 Å", "log10_prefactor": 12.6}, {"step": "Ti(cyclo[CCHCHCHCHCH])(C6H6)* → Ti(C6H6)* + cyclo[CCHCHCHCHCH]*", "rev-vdW-DF2": [0.04, 0.35, 8.5, 9.2, 9.6], "r²SCAN+rVV10": [-0.05, 0.35, 8.5, 9.1, 9.6], "optB88-vdW": [-0.07, 0.32, 8.7, 9.4, 9.8], "RPBE": [-0.43, 0.31, 8.8, 9.5, 9.9], "bonds_at_the_saddle": "Ti–C 3.23 Å", "log10_prefactor": 12.2}, {"step": "Ti(C6H6)* → Ti(cyclo[CCHCHCHCHCH])* + H*", "rev-vdW-DF2": [-0.08, 1.06, 2.8, 4.5, 5.7], "r²SCAN+rVV10": [-0.05, 1.14, 1.9, 3.8, 5.2], "optB88-vdW": [0.06, 1.11, 2.3, 4.1, 5.4], "RPBE": [0.33, 1.15, 1.8, 3.7, 5.1], "bonds_at_the_saddle": "C–H 1.71 Å", "log10_prefactor": 13.8}, {"step": "cyclo[CCHCHCHCHCH]* → cyclo[CCCHCHCHCH]* + H*", "rev-vdW-DF2": [0.36, 0.97, 4.4, 6.0, 7.1], "r²SCAN+rVV10": [0.41, 1.06, 3.4, 5.1, 6.4], "optB88-vdW": [0.44, 1.01, 4.0, 5.6, 6.7], "RPBE": [0.45, 0.95, 4.6, 6.1, 7.2], "bonds_at_the_saddle": "C–H 1.68 Å", "log10_prefactor": 14.4}, {"step": "cyclo[CCCHCHCHCH]* → CCHCHCHCHC*", "rev-vdW-DF2": [-0.08, 1.04, 2.7, 4.5, 5.8], "r²SCAN+rVV10": [-0.1, 1.18, 1.2, 3.3, 4.8], "optB88-vdW": [-0.04, 1.09, 2.2, 4.1, 5.4], "RPBE": [0.34, 1.28, 0.1, 2.4, 4.0], "bonds_at_the_saddle": "C–C 1.90 Å", "log10_prefactor": 13.6}, {"step": "CCHCHCHCHC* → CCHCHCHCC* + H*", "rev-vdW-DF2": [0.48, 1.33, 0.8, 3.0, 4.6], "r²SCAN+rVV10": [0.55, 1.43, -0.2, 2.2, 3.9], "optB88-vdW": [0.51, 1.41, 0.0, 2.3, 4.0], "RPBE": [0.61, 1.41, 0.0, 2.3, 4.0], "bonds_at_the_saddle": "C–H 1.63 Å", "log10_prefactor": 14.7}, {"step": "2 H* → H2*", "times": "2", "rev-vdW-DF2": [0.11, 0.74, 6.3, 7.6, 8.5], "r²SCAN+rVV10": [0.14, 0.79, 5.8, 7.2, 8.2], "optB88-vdW": [0.07, 0.74, 6.3, 7.6, 8.6], "RPBE": [-0.01, 0.69, 6.8, 8.0, 8.9], "bonds_at_the_saddle": "H–H 1.36 Å", "log10_prefactor": 14.1}, {"step": "H2* → H2(g)", "times": "2", "rev-vdW-DF2": [0.38, 0.38, 11.3, 11.9, 12.2], "r²SCAN+rVV10": [0.42, 0.42, 10.9, 11.5, 12.0], "optB88-vdW": [0.36, 0.36, 11.6, 12.1, 12.4], "RPBE": [0.17, 0.17, 13.0, 13.1, 13.1], "log10_prefactor": 15.2}]}, {"dose": "SiH3CH3", "sum": "Ti(cyclo[CCHCHCHCHCH])* + CCHCHCHCC* + SiH3CH3(g) → TiSi(s) + 19/9 C6H6(g) + 1/3 CH4(g)", "steps": [{"step": "Ti(cyclo[CCHCHCHCHCH])* → Ti* + cyclo[CCHCHCHCHCH]*", "rev-vdW-DF2": [1.95, 2.17, -9.7, -5.6, -2.7], "r²SCAN+rVV10": [1.89, 2.15, -9.5, -5.4, -2.5], "optB88-vdW": [1.78, 1.98, -7.7, -4.0, -1.3], "RPBE": [1.75, 2.01, -8.0, -4.2, -1.5], "bonds_at_the_saddle": "Ti–C 3.07 Å", "log10_prefactor": 13.5}, {"step": "SiH3CH3(g) → SiH3CH3*", "rev-vdW-DF2": [-1.17, 0.0, 5.1, 5.0, 5.0], "r²SCAN+rVV10": [-1.23, 0.0, 5.1, 5.0, 5.0], "optB88-vdW": [-1.09, 0.0, 5.1, 5.0, 5.0], "RPBE": [-0.38, 0.0, 4.8, 4.3, 4.0]}, {"step": "SiH3CH3* → SiH2CH3* + H*", "rev-vdW-DF2": [-0.16, 0.26, 11.1, 11.5, 11.8], "r²SCAN+rVV10": [-0.18, 0.31, 10.6, 11.1, 11.4], "optB88-vdW": [-0.1, 0.28, 10.9, 11.3, 11.6], "RPBE": [-0.12, 0.3, 10.7, 11.2, 11.5], "bonds_at_the_saddle": "Si–H 2.15 Å", "log10_prefactor": 13.8}, {"step": "SiH2CH3* → SiHCH3* + H*", "rev-vdW-DF2": [0.13, 0.26, 11.1, 11.5, 11.8], "r²SCAN+rVV10": [0.16, 0.3, 10.6, 11.1, 11.4], "optB88-vdW": [0.15, 0.29, 10.7, 11.2, 11.5], "RPBE": [0.17, 0.28, 10.8, 11.3, 11.6], "bonds_at_the_saddle": "Si–H 2.00 Å", "log10_prefactor": 13.8}, {"step": "SiHCH3* → SiCH3* + H*", "rev-vdW-DF2": [0.36, 0.61, 7.9, 8.9, 9.6], "r²SCAN+rVV10": [0.44, 0.66, 7.4, 8.5, 9.3], "optB88-vdW": [0.4, 0.64, 7.6, 8.7, 9.4], "RPBE": [0.61, 0.64, 6.5, 7.6, 8.4], "bonds_at_the_saddle": "Si–H 2.11 Å", "log10_prefactor": 14.2}, {"step": "SiCH3* → CH3* + Si*", "rev-vdW-DF2": [0.26, 0.96, 3.7, 5.5, 6.7], "r²SCAN+rVV10": [0.27, 1.02, 3.1, 5.0, 6.3], "optB88-vdW": [0.32, 0.95, 3.9, 5.6, 6.8], "RPBE": [0.36, 0.92, 4.2, 5.9, 7.0], "bonds_at_the_saddle": "C–Si 2.72 Å", "log10_prefactor": 13.9}, {"step": "CH3* → CH2* + H*", "times": "2/3", "rev-vdW-DF2": [0.0, 0.87, 5.4, 6.8, 7.7], "r²SCAN+rVV10": [0.0, 0.96, 4.4, 6.0, 7.1], "optB88-vdW": [0.01, 0.91, 4.9, 6.4, 7.4], "RPBE": [0.13, 0.95, 4.5, 6.1, 7.1], "bonds_at_the_saddle": "C–H 1.71 Å", "log10_prefactor": 14.4}, {"step": "CH2* → CH* + H*", "times": "2/3", "rev-vdW-DF2": [0.31, 0.96, 4.2, 5.8, 6.9], "r²SCAN+rVV10": [0.3, 1.03, 3.4, 5.1, 6.4], "optB88-vdW": [0.31, 1.01, 3.7, 5.4, 6.6], "RPBE": [0.37, 0.99, 3.9, 5.5, 6.7], "bonds_at_the_saddle": "C–H 1.65 Å", "log10_prefactor": 14.2}, {"step": "CH* → C* + H*", "times": "1/3", "rev-vdW-DF2": [0.73, 1.45, -1.3, 1.2, 3.0], "r²SCAN+rVV10": [0.9, 1.58, -2.7, 0.0, 2.0], "optB88-vdW": [0.7, 1.51, -1.9, 0.7, 2.6], "RPBE": [0.94, 1.52, -2.1, 0.6, 2.4], "bonds_at_the_saddle": "C–H 1.68 Å", "log10_prefactor": 14.0}, {"step": "CH* + C* → CHC*", "times": "2/9", "rev-vdW-DF2": [-0.58, 0.5, 8.0, 8.8, 9.5], "r²SCAN+rVV10": [-0.63, 0.67, 6.1, 7.3, 8.2], "optB88-vdW": [-0.47, 0.52, 7.8, 8.7, 9.3], "RPBE": [-0.68, 0.53, 7.6, 8.5, 9.2], "bonds_at_the_saddle": "C–C 2.27 Å", "log10_prefactor": 13.2}, {"step": "CHC* + CH* → CHCHC*", "times": "1/9", "rev-vdW-DF2": [-0.64, 0.76, 4.7, 6.1, 7.1], "r²SCAN+rVV10": [-0.58, 0.85, 3.7, 5.3, 6.4], "optB88-vdW": [-0.61, 0.78, 4.5, 6.0, 7.0], "RPBE": [-0.66, 0.73, 5.1, 6.4, 7.4], "bonds_at_the_saddle": "C–C 2.10 Å", "log10_prefactor": 12.8}, {"step": "CHCHC* → CCHC* + H*", "times": "1/9", "rev-vdW-DF2": [0.49, 1.13, 2.7, 4.6, 5.9], "r²SCAN+rVV10": [0.54, 1.22, 1.7, 3.7, 5.2], "optB88-vdW": [0.53, 1.19, 2.0, 4.0, 5.4], "RPBE": [0.56, 1.13, 2.7, 4.5, 5.9], "bonds_at_the_saddle": "C–H 1.63 Å", "log10_prefactor": 14.5}, {"step": "CCHC* + CHC* → CCHCCHC*", "times": "1/9", "rev-vdW-DF2": [-0.41, 0.88, 3.5, 5.1, 6.3], "r²SCAN+rVV10": [-0.38, 0.93, 2.9, 4.7, 5.9], "optB88-vdW": [-0.41, 0.87, 3.6, 5.2, 6.3], "RPBE": [-0.44, 0.86, 3.7, 5.3, 6.4], "bonds_at_the_saddle": "C–C 2.22 Å", "log10_prefactor": 12.8}, {"step": "CCHCCHC* + H* → CCHCHCHC*", "times": "1/9", "rev-vdW-DF2": [-0.33, 0.81, 4.7, 6.2, 7.2], "r²SCAN+rVV10": [-0.37, 0.83, 4.5, 6.0, 7.1], "optB88-vdW": [-0.41, 0.84, 4.4, 6.0, 7.0], "RPBE": [-0.52, 0.73, 5.6, 6.9, 7.8], "bonds_at_the_saddle": "C–H 1.56 Å", "log10_prefactor": 13.3}, {"step": "CCHCHCHC* + C* → CCHCHCHCC*", "times": "1/9", "rev-vdW-DF2": [-0.68, 0.55, 7.1, 8.1, 8.8], "r²SCAN+rVV10": [-0.77, 0.52, 7.4, 8.3, 9.0], "optB88-vdW": [-0.62, 0.59, 6.7, 7.7, 8.5], "RPBE": [-0.79, 0.44, 8.2, 9.0, 9.6], "bonds_at_the_saddle": "C–C 2.15 Å", "log10_prefactor": 12.9}, {"step": "CCHCHCHCC* + H* → CCHCHCHCHC*", "times": "10/9", "rev-vdW-DF2": [-0.48, 0.86, 4.6, 6.2, 7.2], "r²SCAN+rVV10": [-0.55, 0.88, 4.4, 6.0, 7.1], "optB88-vdW": [-0.51, 0.9, 4.1, 5.8, 6.9], "RPBE": [-0.61, 0.8, 5.2, 6.7, 7.7], "bonds_at_the_saddle": "C–H 1.63 Å", "log10_prefactor": 13.7}, {"step": "CCHCHCHCHC* → cyclo[CCCHCHCHCH]*", "times": "10/9", "rev-vdW-DF2": [0.08, 1.12, 2.1, 4.2, 5.6], "r²SCAN+rVV10": [0.1, 1.28, 0.4, 2.8, 4.4], "optB88-vdW": [0.04, 1.13, 2.0, 4.1, 5.6], "RPBE": [-0.34, 0.95, 4.0, 5.7, 6.9], "bonds_at_the_saddle": "C–C 1.90 Å", "log10_prefactor": 14.0}, {"step": "cyclo[CCCHCHCHCH]* + H* → cyclo[CCHCHCHCHCH]*", "times": "10/9", "rev-vdW-DF2": [-0.36, 0.6, 6.8, 8.0, 8.7], "r²SCAN+rVV10": [-0.41, 0.65, 6.3, 7.6, 8.4], "optB88-vdW": [-0.44, 0.57, 7.2, 8.3, 9.0], "RPBE": [-0.45, 0.5, 8.0, 8.9, 9.5], "bonds_at_the_saddle": "C–H 1.68 Å", "log10_prefactor": 13.3}, {"step": "cyclo[CCHCHCHCHCH]* + H* → C6H6*", "times": "19/9", "rev-vdW-DF2": [-0.13, 1.06, 3.0, 5.0, 6.4], "r²SCAN+rVV10": [-0.13, 1.11, 2.4, 4.5, 6.0], "optB88-vdW": [-0.23, 1.01, 3.5, 5.4, 6.7], "RPBE": [-0.58, 0.54, 8.5, 9.5, 10.2], "bonds_at_the_saddle": "C–H 1.72 Å", "log10_prefactor": 14.3}, {"step": "C6H6* → C6H6(g)", "times": "19/9", "rev-vdW-DF2": [0.65, 0.65, 9.1, 10.1, 10.8], "r²SCAN+rVV10": [0.69, 0.69, 8.6, 9.7, 10.4], "optB88-vdW": [0.73, 0.73, 8.2, 9.4, 10.1], "RPBE": [-0.22, 0.0, 13.0, 13.1, 13.1], "log10_prefactor": 15.7}, {"step": "CH3* + H* → CH4*", "times": "1/3", "rev-vdW-DF2": [-0.4, 0.74, 6.3, 7.7, 8.6], "r²SCAN+rVV10": [-0.43, 0.77, 5.9, 7.4, 8.4], "optB88-vdW": [-0.48, 0.7, 6.7, 8.0, 8.9], "RPBE": [-0.74, 0.55, 8.2, 9.3, 10.0], "bonds_at_the_saddle": "C–H 1.69 Å", "log10_prefactor": 14.1}, {"step": "CH4* → CH4(g)", "times": "1/3", "rev-vdW-DF2": [0.25, 0.25, 12.0, 12.2, 12.4], "r²SCAN+rVV10": [0.29, 0.29, 11.5, 11.9, 12.1], "optB88-vdW": [0.27, 0.27, 11.7, 12.1, 12.3], "RPBE": [-0.12, 0.0, 13.0, 13.1, 13.1], "log10_prefactor": 14.4}, {"step": "Ti* → Ti(s)", "reaction_energy_eV": {"rev-vdW-DF2": -1.12, "r²SCAN+rVV10": -0.99, "optB88-vdW": -1.12, "RPBE": -1.08}}, {"step": "1/2 Ti(s) + Si* → 1/2 TiSi2(s)", "times": "2", "reaction_energy_eV": {"rev-vdW-DF2": -1.04, "r²SCAN+rVV10": -1.15, "optB88-vdW": -0.98, "RPBE": -1.05}}, {"step": "TiSi2(s) → TiSi(s) + Si*", "reaction_energy_eV": {"rev-vdW-DF2": 0.32, "r²SCAN+rVV10": 0.33, "optB88-vdW": 0.24, "RPBE": 0.34}}]}]}, "competing_reactions": {"fastest_steps_of_each_reactant_and_ligand": {"Ti(C6H6)2*": [{"step": "Ti(C6H6)2* → Ti(cyclo[CCHCHCHCHCH])(C6H6)* + H*", "values": "as above"}, {"step": "Ti(C6H6)2* → Ti(C6H6)2(g)", "rev-vdW-DF2": [1.03, 1.03, 6.4, 8.1, 9.3], "r²SCAN+rVV10": [1.09, 1.09, 5.7, 7.5, 8.8], "optB88-vdW": [1.11, 1.11, 5.5, 7.4, 8.7], "RPBE": [-0.09, 0.0, 13.0, 13.1, 13.1], "log10_prefactor": 17.1}, {"step": "Ti(C6H6)2* → Ti(C6H6)* + C6H6*", "note": "Its top is the highest of several saddles.", "rev-vdW-DF2": [-0.76, 0.58, 6.1, 7.2, 7.9], "r²SCAN+rVV10": [-0.77, 0.6, 6.0, 7.0, 7.8], "optB88-vdW": [-0.79, 0.55, 6.5, 7.5, 8.1], "RPBE": [-0.53, 1.05, 1.2, 3.1, 4.4], "bonds_at_the_saddle": "Ti–C 2.35 Å", "log10_prefactor": 12.3}], "SiH3CH3*": [{"step": "SiH3CH3* → SiH2CH3* + H*", "values": "as above"}, {"step": "SiH3CH3* → SiH3CH3(g)", "rev-vdW-DF2": [1.17, 1.17, 4.7, 6.8, 8.2], "r²SCAN+rVV10": [1.23, 1.23, 4.2, 6.3, 7.8], "optB88-vdW": [1.09, 1.09, 5.6, 7.5, 8.8], "RPBE": [0.38, 0.38, 13.0, 13.1, 13.1], "log10_prefactor": 17.1}, {"step": "SiH3CH3* → SiH3* + CH3*", "rev-vdW-DF2": [0.37, 1.14, 0.8, 2.8, 4.3], "r²SCAN+rVV10": [0.38, 1.21, 0.1, 2.3, 3.8], "optB88-vdW": [0.44, 1.2, 0.2, 2.4, 3.9], "RPBE": [0.62, 1.35, -1.4, 1.1, 2.8], "bonds_at_the_saddle": "C–Si 2.27 Å", "log10_prefactor": 12.9}], "C6H6*": [{"step": "C6H6* → C6H6(g)", "values": "as above"}, {"step": "C6H6* → cyclo[CCHCHCHCHCH]* + H*", "rev-vdW-DF2": [0.13, 1.19, 1.9, 3.8, 5.2], "r²SCAN+rVV10": [0.13, 1.24, 1.4, 3.4, 4.8], "optB88-vdW": [0.23, 1.24, 1.4, 3.4, 4.8], "RPBE": [0.58, 1.13, 2.6, 4.4, 5.7], "bonds_at_the_saddle": "C–H 1.72 Å", "log10_prefactor": 14.3}]}, "the_precursor_alone": {"about": "One dose and purge of the precursor on the clean face at 400 °C, in rev-vdW-DF2's simulation.", "gases_given_off_less_taken_up_per_nm2": {"H2(g)": 3.9, "Ti(C6H6)2(g)": -1.7, "C2H2(g)": 0.026, "C6H6(g)": 0.025}, "left_on_each_nm2": {"Ti(cyclo[CCHCHCHCHCH])*": 1.7, "CCHCHCHCC*": 1.3, "CCC*": 0.71, "Si*": 0.31}, "one_of_its_routes": "Ti(C6H6)2(g) → Ti(cyclo[CCHCHCHCHCH])* + CCHCHCHCC* + 2 H2(g)", "steps": [{"step": "Ti(C6H6)2(g) → Ti(C6H6)2*", "values": "as above"}, {"step": "Ti(C6H6)2* → Ti(cyclo[CCHCHCHCHCH])(C6H6)* + H*", "values": "as above"}, {"step": "Ti(cyclo[CCHCHCHCHCH])(C6H6)* → Ti(C6H6)* + cyclo[CCHCHCHCHCH]*", "values": "as above"}, {"step": "Ti(C6H6)* → Ti(cyclo[CCHCHCHCHCH])* + H*", "values": "as above"}, {"step": "cyclo[CCHCHCHCHCH]* → cyclo[CCCHCHCHCH]* + H*", "values": "as above"}, {"step": "cyclo[CCCHCHCHCH]* → CCHCHCHCHC*", "values": "as above"}, {"step": "CCHCHCHCHC* → CCHCHCHCC* + H*", "values": "as above"}, {"step": "2 H* → H2*", "times": "2", "values": "as above"}, {"step": "H2* → H2(g)", "times": "2", "values": "as above"}]}, "by_thermodynamics": {"about": "Each reactant's most favourable overall reaction by itself or with the film, whatever its rate, among the calculated solids and this network's gases, by rev-vdW-DF2's free energy at 300 °C.", "Ti(C6H6)2": {"reaction": "22 TiSi(s) + Ti(C6H6)2(g) → 11 TiSi2(s) + 12 TiC(s) + 6 H2(g)", "electronic energy, and free energy at 200, 300 and 400 °C with each gas at 1 bar, in eV": {"rev-vdW-DF2": [-7.41, -11.7, -12.28, -12.86], "r²SCAN+rVV10": [-7.01, -11.31, -11.89, -12.47], "optB88-vdW": [-7.1, -11.39, -11.97, -12.55], "RPBE": [-2.75, -7.04, -7.62, -8.2]}, "agreement": "The functionals agree on the sign at 300 °C, where they differ by up to 4.66 eV, or 43% of its mean size."}, "SiH3CH3": {"reaction": "3 TiSi(s) + SiH3CH3(g) → 2 TiSi2(s) + TiC(s) + 3 H2(g)", "electronic energy, and free energy at 200, 300 and 400 °C with each gas at 1 bar, in eV": {"rev-vdW-DF2": [-0.01, -1.32, -1.52, -1.72], "r²SCAN+rVV10": [0.28, -1.02, -1.22, -1.43], "optB88-vdW": [0.23, -1.08, -1.27, -1.48], "RPBE": [0.69, -0.61, -0.81, -1.02]}, "agreement": "The functionals agree on the sign at 300 °C, where they differ by up to 0.71 eV, or 59% of its mean size."}}, "decomposition_in_the_gas": {"method": "Single points in Gaussian bases in our DFT code, on PBE0-D3(BJ) structures, for the single steps that a search with the learned potential OrbMol-v2 found likeliest. Saddles have transition-state theory's rates, and bonds that break without one a ceiling, from rejoining at every collision. The rates are for 10 Pa of the vapour in 100 Pa of N2, and are forward ones alone, so less is lost where the products rejoin. Surfaces, chains and routes of several steps aren't counted, and can be far faster. Against 5 measured rates of silanes' and aluminium alkyls' eliminations at high pressure, the rates were off by a mean factor of 18.1 in ωB97M-V, 19.8 in PBE0-D3(BJ) and 86.0 in r²SCAN-D4. As free-energy barriers, in ωB97M-V, 8 differences between them of over 0.2 eV (0.68 on average) were 29% off, and 100% had the right sign. So ωB97M-V missed our pass mark (tenfold, with differences under 50% off and 85% right in sign). No transition metal's rate was checked, nor the slowing at low pressure. These rates aren't in the simulation.", "Ti(C6H6)2": {"fastest_at_400_°C": "Ti(C6H6)2 → Ti(C6H6) + C6H6", "doubts": ["Some of these results are doubtful; see the notes after them."], "log10 of a ceiling on the calculated channels' forward rate per second at 200, 300 and 400 °C": {"ωB97M-V": [-10.7, -5.3, -1.5], "PBE0-D3(BJ)": [-13.1, -7.3, -3.2], "r²SCAN-D4": [-14.2, -8.2, -4.0], "ωB97M(2)": [-18.5, -11.7, -7.0], "CCSD(T)": [-18.9, -12.1, -7.3]}, "notes_on_the_results": {"doubts": ["The fastest channel, Ti(C6H6)2 → Ti(C6H6) + C6H6, needs a change of spin, so its real rate may be lower by many powers of ten.", "ωB97M-V's energy of Ti(C6H6)2 → Ti(C6H6) + C6H6 is 75 kJ/mol below CCSD(T)'s 360 (both electronic), so the main value is unsure.", "The energy of Ti(C6H6)2 → Ti(C6H6) + C6H6 by ωB97M(2) lies 39 kJ/mol outside the other functionals' 286 to 318 (all electronic). Either side may be wrong."]}}, "SiH3CH3": {"fastest_at_400_°C": "SiH3CH3 → SiHCH3 + H2", "doubts": ["This molecule is one of the check's. At 915 °C and high pressure, ωB97M-V's rate for single molecules is 1.8 times too slow."], "log10 of the calculated channels' forward rate per second at 200, 300 and 400 °C": {"ωB97M-V": [-14.1, -9.2, -5.7], "PBE0-D3(BJ)": [-12.9, -8.2, -4.9], "r²SCAN-D4": [-12.6, -7.9, -4.7], "ωB97M(2)": [-15.1, -10.0, -6.4], "CCSD(T)": [-14.6, -9.5, -6.0]}}}}, "simulated_growth": {"about": "Simulated every 25 °C. Growth is the metal's atoms a nm² in the last cycle, and counts from 0.15. It's unlimited, as in chemical vapour deposition, if it's over 30 or if a dose of the precursor by itself still deposits over a quarter as much after 200 to 1,900 s of it, on the shared steps, which lack any traps or routes that this cycle's add. That deposit may then still be changing, by tenfold or more. What one reactant deposits otherwise is named at about that share, and etching is a net loss of the metal. Such rates assume an endless supply of gas. Self-limited growth needn't be saturated, since the cycle may clear the residues that stop a reactant by itself. A window is where growth is self-limited, the metal's share of the deposit is within 9 at.% of the film's, the precursor doesn't go on depositing with its residues, and no foreign solid is named. One is named only if it's favoured at the end of every dose (in unlimited growth, of the precursor's), among the elements and the incomplete set of compounds, nearly all binary, that were calculated. The face also has to hold over one atom a nm² of each of its foreign elements, even if only in whole ligands, so a solid may be favoured within a window too. Of several, the one that gains most for each of its atoms is named, though another may be more stable. All four functionals put every checked deposition from a halide, a carbonyl or RuO4 too far uphill, by about half of its enthalpy's mean size, so a lack of growth, or etching, may be false even where they agree.", "doubt": "The precursor's carbon has no sink in the model's main runs, so any that stays shuts the face, and limits the growth by assumption. A lack of deposition by the precursor alone, or a window's upper end, is therefore no sign that it's stable. In the other limit, if its carbon can also become graphite with no barrier, which may be too easy, the precursor alone first goes on depositing at 425 °C in rev-vdW-DF2. Only bare C atoms and chains become graphite, so any other fragments can jam the face, and delay that by over 100 K.", "rev-vdW-DF2": {"outcomes": {"50 to 125 °C": "no growth of TiSi, with solid C favoured", "150 to 375 °C": "no growth of TiSi, with solid SiC favoured", "400 to 650 °C": "no growth of TiSi, with solid C favoured"}, "°C": [100, 150, 200, 250, 300, 350, 400], "Ti in a cycle": [0, 0, 0, 0, 0, 0, 0], "Si in a cycle": [0.021, 0, 0, 0, 0, 0.0057, 0], "Ti from the precursor alone, with no sink for its carbon": [0, 0, 0, 0, 0, 0, 0.015], "Ti from the precursor alone, if its residues can form solids, and its carbon graphite, with no barrier": [0, 0, 0, 0, 0, 0, 0.042], "still_changing_in_the_last_cycle": "375 to 400 °C", "C left in broken ligands by its first dose": [21, 21, 21, 21, 21, 21, 20], "at_400_°C_where_the_cycles_give_no_growth": {"left_on_each_nm2": {"Si*": 15, "CCC*": 3.4, "CCHCHCHCC*": 1.6}}}, "r²SCAN+rVV10": {"outcomes": {"50 to 125 °C": "no growth of TiSi, with solid C favoured", "150 to 475 °C": "no growth of TiSi, with solid SiC favoured", "500 °C": "no growth of TiSi, with solid C favoured", "525 to 650 °C": "no growth of TiSi, with solid SiC favoured"}, "°C": [100, 150, 200, 250, 300, 350, 400], "Ti in a cycle": [0, 0, 0, 0, 0, 0, 0], "Si in a cycle": [0, 0, 0, 0, 0, 0.0078, 0], "Ti from the precursor alone, with no sink for its carbon": [0, 0, 0, 0, 0, 0, 0.018], "Ti from the precursor alone, if its residues can form solids, and its carbon graphite, with no barrier": [0, 0, 0, 0, 0, 0, 0.06], "still_changing_in_the_last_cycle": "375 °C", "C left in broken ligands by its first dose": [16, 21, 21, 21, 21, 21, 20], "at_400_°C_where_the_cycles_give_no_growth": {"left_on_each_nm2": {"Si*": 15, "CCC*": 3.6, "CCHCHCHCC*": 1.4}}}, "optB88-vdW": {"outcomes": {"50 to 75 °C": "no growth of TiSi, with solid C favoured", "100 to 375 °C": "no growth of TiSi, with solid SiC favoured", "400 to 475 °C": "no growth of TiSi, with solid C favoured", "500 to 650 °C": "no growth of TiSi, with solid SiC favoured"}, "°C": [100, 150, 200, 250, 300, 350, 400], "Ti in a cycle": [0, 0, 0, 0, 0, 0, 0], "Si in a cycle": [0, 0, 0, 0, 0.0065, 0, 0], "Ti from the precursor alone, with no sink for its carbon": [0, 0, 0, 0, 0, 0.02, 0], "Ti from the precursor alone, if its residues can form solids, and its carbon graphite, with no barrier": [0, 0, 0, 0, 0, 0.062, 0.97], "still_changing_in_the_last_cycle": "325 °C", "C left in broken ligands by its first dose": [20, 21, 21, 21, 20, 20, 20], "at_400_°C_where_the_cycles_give_no_growth": {"left_on_each_nm2": {"Si*": 15, "CCC*": 4.4, "CCHCHCHCC*": 0.79}}}, "RPBE": {"outcomes": {"50 to 75 °C": "no growth of TiSi, with solid C favoured", "100 to 375 °C": "no growth of TiSi, with solid SiC favoured", "400 to 650 °C": "no growth of TiSi"}, "°C": [100, 150, 200, 250, 300, 350, 400], "Ti in a cycle": [0, 0, 0, 0, 0, 0, 0], "Si in a cycle": [0, 0, 0, 0, 0, 0, 0], "Ti from the precursor alone, with no sink for its carbon": [0, 0, 0, 0, 0, 0, 0], "Ti from the precursor alone, if its residues can form solids, and its carbon graphite, with no barrier": [0, 0, 0, 0, 0, 0, 0], "still_changing_in_the_last_cycle": "100 °C", "C left in broken ligands by its first dose": [0, 0, 0, 0, 0, 0, 0], "at_400_°C_where_the_cycles_give_no_growth": {"left_on_each_nm2": {"Si*": 14, "CCC*": 0.29}}}, "rev-vdW-DF2, if every adsorbate crowds every other": {"50 to 150 °C": "no growth of TiSi, with solid TiC favoured", "175 to 200 °C": "no growth of TiSi", "225 to 375 °C": "no growth of TiSi, with solid SiC favoured", "400 to 525 °C": "no growth of TiSi", "550 °C": "no growth of TiSi, with solid C favoured", "575 to 650 °C": "no growth of TiSi"}}, "one_simulated_cycle": {"about": "Cycle 100 of rev-vdW-DF2's simulation at 400 °C, on each nm². Only the largest amounts are given.", "doses": [{"dose": "Ti(C6H6)2", "gases_given_off_less_taken_up": {}, "left_after_its_purge": {"Si*": 15, "CCC*": 3.4, "CCHCHCHCC*": 1.6}, "change_in_solids": {}}, {"dose": "SiH3CH3", "gases_given_off_less_taken_up": {"H2(g)": 0.0067}, "left_after_its_purge": {"Si*": 15, "CCC*": 3.4, "CCHCHCHCC*": 1.6}, "change_in_solids": {}}]}, "simulated_window_up_to_400_°C": {"rev-vdW-DF2": "none", "r²SCAN+rVV10": "none", "optB88-vdW": "none", "RPBE": "none", "agreement": "No functional has one.", "rev-vdW-DF2, if every adsorbate crowds every other": "none"}}